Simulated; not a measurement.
{"formula": "Ag4ZnAl3", "space_group": "I4/mmm", "property": "plasma frequency and Fermi velocity", "method": {"name": "r²SCAN", "program": "The DFT code and BoltzTraP2 26.3.1", "known_error": "In our tests on 28 metals, its plasma frequencies missed the measured ones by 13% in the median and were mostly too high, most of all in the magnets Fe and FeSn, at 1.7 and 2.6 times the measured."}, "notes": ["BoltzTraP2 interpolated the bands from 468 irreducible k-points. The sums over the Fermi surface are at 300 K, without spin–orbit coupling. The plasma frequency is Drude's, unscreened. All electrons are taken to have one mean free path λ, which isn't calculated. Correlations that make electrons heavier are left out."], "values": {"plasma_frequency_eV": 7.52, "rms_fermi_velocity_1e5_m_per_s": 11.0, "resistivity_times_mean_free_path_1e-16_ohm_m2": 10.5, "lowest_plasma_frequency_eV": 7.5, "highest_plasma_frequency_eV": 7.53, "resistivity_times_mean_free_path_along_best_axis_1e-16_ohm_m2": 10.4, "resistivity_times_mean_free_path_along_worst_axis_1e-16_ohm_m2": 10.7}, "structure": {"cell": {"a": 4.05, "c": 15.737}, "sites": [["Ag", "8g", 0, 0.5, 0.1248], ["Zn", "2a", 0, 0, 0], ["Al", "2b", 0, 0, 0.5], ["Al", "4e", 0, 0, 0.2497]], "relaxed_in": "r²SCAN", "starting_structure": "a calculated one from the Alexandria database"}, "ground_state": {"method": "r²SCAN", "program": "dft", "energy_above_hull_meV_per_atom": 57, "magnetic_order": "none"}, "notes_on_the_results": {"notes": ["The plasma frequency is 7.53 eV in the ab plane and 7.50 along c, with a root mean square of 7.52. On their own k-mesh, these sums have 0.29 states per eV and atom at the Fermi level.", "The resistivity times λ is 10.4 × 10⁻¹⁶ Ω m² in the ab plane and 10.7 along c, with a harmonic mean of 10.5.", "The remaining notes are on the crystal's structure and ground state.", "The crystal's relaxation began in space group C2/m with 8 atoms in the primitive cell, and ended within 0.03 Å of the higher symmetry of space group I4/mmm."]}, "run_times": {"this_property": ["r²SCAN single point with band energies, 3 runs (8 atoms, 392 k-points): from 7 s (bands at 164 k-points) to 12 s (bands at 320 k-points) on 16 vCPUs (AMD EPYC), summing to 29 s.", "BoltzTraP2, band interpolation and Boltzmann transport, 2 runs (8 atoms, 6 bands): 23 s (164 irreducible k-points) and 27 s (468 irreducible k-points) on 4 vCPUs (Intel Xeon).", "Together these used 11 vCPU-minutes."]}}